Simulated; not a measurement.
{"formula": "SrRhAs2", "space_group": "Cmcm", "property": "orbital make-up of the electronic states", "method": {"name": "r²SCAN, with Löwdin's projections of the states", "program": "our DFT code", "known_error": "In our tests on 61 crystals, our DFT code and VASP agreed within 0.05 eV on a centre and 1 point on a share nine times in ten, but another choice of orbitals often changes a share by 10 to 60% of itself, and typically moves a centre by 0.1 eV, or by 0.3 for an early metal's d and 0.7 for a metal's p."}, "notes": ["Our DFT code projects the states on free atoms' orbitals, made orthogonal by Löwdin's method, and our own script averages over energy, so counts and shares are approximate.", "A shell's centre is the mean energy of the middle 80% of its filled states, over all its element's atoms, and its marks are the means around their 10% and 90% points. Its count includes its share of the bonds, so a formally empty shell has one too.", "Energies are from the Fermi level, and states are counted down to −12 eV, or −17 for As 4s and As 4p. A shell may have gaps between its marks, so its centre is a mean and needn't be a level. Weight in a distant band can pull a mark far out, and the centre too.", "Densities of states are of both spins, and are converged to about 5%, except beside narrow peaks and in dips. Those at the Fermi level are averaged over about 0.1 eV, so beside a steep edge they take in its tail.", "The rest of the states lies in shells that aren't named, such as most elements' outer s, or in no orbital, as between the atoms. Most metals' empty p shells aren't projected on, so their neighbours' counts and shares take in part of that weight.", "The empty d shell of Sr is projected on for the shares, and not for the counts.", "The d shell of Sr is wide enough to take in part of the neighbours' states, so its weight at the Fermi level can be too high."], "values": {"filled_shells": {"Rh 4d": {"electrons_per_atom": 8.4, "centre_eV": -2.84, "lower_mark_eV": -5.0, "upper_mark_eV": -1.0}, "As 4s": {"electrons_per_atom": 1.7, "centre_eV": -11.31, "lower_mark_eV": -12.7, "upper_mark_eV": -6.0}, "As 4p": {"electrons_per_atom": 3.8, "centre_eV": -3.45, "lower_mark_eV": -5.9, "upper_mark_eV": -0.8}}, "states_at_the_fermi_level_per_eV_per_atom": 0.54, "mean_states_per_eV_per_atom_in_ranges_from_the_fermi_level": {"−1.5 to 0 eV": 0.58, "−0.3 to 0 eV": 0.44, "0 to 0.3 eV": 0.46, "0 to 1.5 eV": 0.36}, "shares_at_the_fermi_level_percent": {"As 4p": 39, "Rh 4d": 38, "Sr 4d": 11, "As 4s": 8, "the rest": 5}, "states_at_the_fermi_level_per_eV_per_atom_of_its_element": {"Sr 4d": 0.24, "Rh 4d": 0.82, "As 4s": 0.084, "As 4p": 0.42}}, "structure": {"cell": {"a": 4.454, "b": 16.814, "c": 4.555}, "sites": [["Sr", "4c", 0, 0.1055, 0.25], ["Rh", "4c", 0, 0.3133, 0.25], ["As", "4c", 0, 0.4584, 0.25], ["As", "4c", 0, 0.7469, 0.25]], "relaxed_in": "r²SCAN", "starting_structure": "a calculated one from the Alexandria database"}, "ground_state": {"method": "r²SCAN", "program": "our DFT code", "energy_above_hull_meV_per_atom": 38, "magnetic_order": "none"}, "notes_on_the_results": {"notes": ["Within 1.5 eV of the Fermi level the density of states, per eV and atom and averaged over about 0.1 eV, is highest (0.75) at −1.15 eV. Within 1.5 eV of the Fermi level it is lowest (0.27) at +1.00 eV."]}, "run_times": {"this_property": ["Our DFT code, r²SCAN single point with density of states, 2 runs (8 atoms, 8×8×8 k-mesh, 15×15×15 k-mesh for the density of states): 31 to 36 s each on 16 vCPUs (AMD EPYC).", "Of these, the runs added for the analysis of the shells (methods run: r²SCAN) used 8.3 vCPU-minutes.", "Of these, the runs added for the analysis of the Fermi level (methods run: r²SCAN) used 9.6 vCPU-minutes.", "A calculation may also rest on runs that weren't added for it."]}}